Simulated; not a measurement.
{"formula": "Ba2SrNpS6", "space_group": "P2_1/c", "property": "effective masses", "method": {"name": "r²SCAN+rVV10 without spin–orbit coupling or phonons, as the bare bands' conductivity masses, averaged over each edge's carriers at 300 K", "program": "The DFT code and BoltzTraP2 26.3.1"}, "notes": ["A carrier's mass is the harmonic mean over directions.", "The distance to the next band is the least at one k-point, among the states within 0.1 eV of the edge.", "Spin–orbit coupling splits a degenerate valence top, and can make the holes' density-of-states mass lighter.", "The moments are held in their order, which a real crystal may have lost at 300 K. Another order, even of nearly the same energy, can halve or double a heavy mass.", "Values are capped at 50 mₑ. A heavier mass is only rough, and the interpolation's noise can make it far too light.", "In reality an actinide's 5f bands are much changed by spin–orbit coupling and by correlation, which are left out, so the figures for any edge that is made of them are only a rough guide.", "The remaining notes are on the crystal's structure and ground state.", "A partly filled 5f shell has several states in r²SCAN, and a calculation can end in one that is up to 0.1 eV per atom above the lowest, with another gap and another ranking of the magnetic orders.", "The ground state's moments on neptunium are the spins alone, without the orbital moments that spin–orbit coupling brings. The real moments on neptunium, and their order, may be quite different, or they may vanish.", "r²SCAN puts the filled 5f levels of neptunium too high and the empty ones too low, so the real gap may be much wider than r²SCAN's.", "r²SCAN+rVV10 can choose the wrong magnetic order, or give one to a crystal that really has none."], "caution": "Some of these results are doubtful; see the notes after them.", "structure": {"cell": {"a": 7.173, "b": 7.62, "c": 12.626, "beta": 124.69}, "sites": [["Ba", "4e", 0.2708, 0.0723, 0.7491], ["Sr", "2a", 0, 0, 0], ["Np", "2d", 0.5, 0, 0.5], ["S", "4e", 0.1685, 0.029, 0.2674], ["S", "4e", 0.258, 0.6793, 0.0472], ["S", "4e", 0.3797, 0.2168, 0.0541]], "relaxed_in": "r²SCAN+rVV10", "starting_structure": "a calculated one from the Alexandria database"}, "values": {"electron_mass_mₑ": 3.8, "electron_masses_by_direction_mₑ": {"along b": 1.7, "at 21° from the normal to the bc plane": 5.5, "along [10−1]": "over 50"}, "electron_density_of_states_mass_mₑ": 8.2, "effective_density_of_conduction_states_at_300_K_per_cm3": 5.9e+20, "distance_to_the_next_conduction_band_of_its_spin_eV": 0.0, "hole_mass_mₑ": 6.6, "hole_masses_by_direction_mₑ": {"along b": 3.2, "at 11° from the normal to the bc plane": 10, "at 11° from c": 23}, "hole_density_of_states_mass_mₑ": 9.0, "effective_density_of_valence_states_at_300_K_per_cm3": 6.8e+20, "distance_to_the_next_valence_band_of_its_spin_eV": 0.0}, "ground_state": {"method": "r²SCAN+rVV10", "program": "dft", "energy_above_hull_meV_per_atom": 98, "magnetic_order": "antiferromagnetic"}, "notes_on_the_results": {"notes": ["Electrons: 1.66 mₑ along b, 5.46 at 21° from the normal to the bc plane and 500 along [10−1], with a harmonic mean of 3.80. Their density-of-states mass, with all bands and valleys, is 8.20 mₑ. Two bands of one spin meet at the edge, to within 5 meV.", "Two bands of one spin meet at the valence top, to within 5 meV.", "HSE06 puts a band edge in another valley, so the masses may differ from these.", "The magnetic cell is twice as large as the crystal's primitive cell. That folds the bands, so the next band can be the same one, brought from another wavevector."], "on_the_method": {"known_error": "We have no test on magnets or on bands as narrow as its electrons' and holes', whose masses depend strongly on the functional, and whose real carriers often hop as small polarons."}}, "run_times": {"this_property": ["r²SCAN+rVV10 single point with band energies, 9 runs (40 atoms, 36 k-points, spin-polarised): from 2.4 min (bands at 20 k-points) to 12 min (bands at 150 k-points) on 16 vCPUs (Intel Xeon), summing to 75 min.", "BoltzTraP2, band interpolation and Boltzmann transport (40 atoms, 54 bands, 389 irreducible k-points): 6 s on 4 vCPUs (Intel Xeon).", "Together these used 20 vCPU-hours."]}}